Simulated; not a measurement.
{"formula": "Ti2MoB2", "space_group": "P4/mbm", "property": "orbital make-up of the electronic states", "method": {"name": "r²SCAN, with Löwdin's projections of the states", "program": "our DFT code", "known_error": "In our tests on 61 crystals, our DFT code and VASP agreed within 0.05 eV on a centre and 1 point on a share nine times in ten, but another choice of orbitals often changes a share by 10 to 60% of itself, and typically moves a centre by 0.1 eV, or by 0.3 for an early metal's d and 0.7 for a metal's p."}, "notes": ["Our DFT code projects the states on free atoms' orbitals, made orthogonal by Löwdin's method, and our own script averages over energy, so counts and shares are approximate.", "A shell's centre is the mean energy of the middle 80% of its filled states, over all its element's atoms, and its marks are the means around their 10% and 90% points. Its count includes its share of the bonds, so a formally empty shell has one too.", "Energies are from the Fermi level, and states are counted down to −17 eV. A shell may have gaps between its marks, so its centre is a mean and needn't be a level. Weight in a distant band can pull a mark far out, and the centre too.", "Densities of states are of both spins, and are converged to about 5%, except beside narrow peaks and in dips. Those at the Fermi level are averaged over about 0.1 eV, so beside a steep edge they take in its tail.", "The rest of the states lies in shells that aren't named, such as most elements' outer s, or in no orbital, as between the atoms. Most metals' empty p shells aren't projected on, so their neighbours' counts and shares take in part of that weight."], "values": {"filled_shells": {"Ti 3d": {"electrons_per_atom": 2.8, "centre_eV": -1.8, "lower_mark_eV": -5.1, "upper_mark_eV": -0.4}, "Mo 4d": {"electrons_per_atom": 5.2, "centre_eV": -1.92, "lower_mark_eV": -4.5, "upper_mark_eV": -0.5}, "B 2p": {"electrons_per_atom": 2.6, "centre_eV": -2.84, "lower_mark_eV": -6.1, "upper_mark_eV": -0.8}}, "states_at_the_fermi_level_per_eV_per_atom": 0.47, "mean_states_per_eV_per_atom_in_ranges_from_the_fermi_level": {"−1.5 to 0 eV": 0.82, "−0.3 to 0 eV": 0.54, "0 to 0.3 eV": 0.4, "0 to 1.5 eV": 0.29}, "shares_at_the_fermi_level_percent": {"Ti 3d": 47, "Mo 4d": 33, "B 2p": 13, "the rest": 7}, "states_at_the_fermi_level_per_eV_per_atom_of_its_element": {"Ti 3d": 0.55, "Mo 4d": 0.79, "B 2p": 0.15}}, "structure": {"cell": {"a": 6.021, "c": 3.159}, "sites": [["Ti", "4g", 0.1828, 0.6828, 0], ["Mo", "2b", 0, 0, 0.5], ["B", "4h", 0.3946, 0.8946, 0.5]], "relaxed_in": "r²SCAN", "starting_structure": "a calculated one from the Alexandria database"}, "ground_state": {"method": "r²SCAN", "program": "our DFT code", "energy_above_hull_meV_per_atom": 21, "magnetic_order": "none"}, "notes_on_the_results": {"notes": ["Within 1.5 eV of the Fermi level the density of states, per eV and atom and averaged over about 0.1 eV, is highest (1.16) at the lower end of that range. Within 1.5 eV of the Fermi level it is lowest (0.19) at +1.40 eV."]}, "run_times": {"this_property": ["Our DFT code, r²SCAN single point with density of states (10 atoms, 396 k-points, 2,541-point k-mesh for the density of states): 12 s on 16 vCPUs (AMD EPYC)."]}}